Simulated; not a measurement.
{"formula": "SrLaMnSnO6", "space_group": "P1", "property": "magnetic ordering temperature, exchange couplings and magnons", "method": {"name": "r²SCAN+U (U = 1.7 eV on Mn) fit to collinear orders' energies, with a classical Monte Carlo", "program": "The DFT code and UppASD 6.0.2", "known_error": "On oxides and fluorides with a U it was mostly too low, and came within a quarter of the measured ordering temperature for 7 of 9 in our first test but only 1 of 11 in a second, where it gave 0.1 to 2 times the measured one, and it was far too high for a ferromagnetic iodide."}, "notes": ["The couplings are from the energies of collinear orders, with the relaxed crystal held. 23 runs were made, in cells of up to 80 atoms. The k-meshes have 18 to 36 points.", "The Curie–Weiss temperature is much rougher than an ordering temperature, and can have the wrong sign where couplings compete.", "A coupling's neighbours are the number of such pairs that an atom of its first site has, on average.", "With the same couplings, quantum spins S would have mean-field and Curie–Weiss temperatures (S + 1)/S times as large as these classical ones.", "With a U the couplings and magnons may still be too strong. Classical spins order too low, which can hide that in the temperature.", "An element's sites are numbered as they come in the structure.", "The values leave out spin–orbit coupling.", "The remaining notes are on the crystal's structure and ground state.", "In our tests on oxides, the gap in r²SCAN with a U missed measured ones by 0.5 eV on average, and was about as often too wide as too narrow.", "r²SCAN+U can choose the wrong magnetic order, or give one to a crystal that really has none.", "With a U, an order of the d orbitals can distort a crystal far more than it really does."], "caution": "Some of these results are doubtful; see the notes after them.", "values": {"curie_temperature_K": 23, "mean_field_temperature_K": 31, "curie_weiss_temperature_K": 30, "model_keeps_the_order": true, "magnon_bandwidth_meV": 6.9, "spin_wave_stiffness_meV_Å2": 19, "exchange_stiffness_pJ_per_m": 0.24, "mean_spins_with_what_they_induce_μB": {"Mn2": 4.0, "Mn1": 4.0}, "chief_couplings": [{"pair": "Mn2–Mn1", "distance_Å": 5.52, "neighbours": 1, "J_meV": 0.18}, {"pair": "Mn2–Mn1", "distance_Å": 5.55, "neighbours": 1, "J_meV": 0.63}, {"pair": "Mn2–Mn1", "distance_Å": 5.55, "neighbours": 1, "J_meV": 0.42}, {"pair": "Mn2–Mn1", "distance_Å": 5.55, "neighbours": 1, "J_meV": 0.21}, {"pair": "Mn2–Mn1", "distance_Å": 5.67, "neighbours": 1, "J_meV": 0.78}, {"pair": "Mn2–Mn1", "distance_Å": 5.72, "neighbours": 1, "J_meV": 1.36}, {"pair": "Mn2–Mn1", "distance_Å": 5.75, "neighbours": 1, "J_meV": -0.16}, {"pair": "Mn2–Mn1", "distance_Å": 5.78, "neighbours": 1, "J_meV": 0.37}, {"pair": "Mn2–Mn2", "distance_Å": 5.71, "neighbours": 2, "J_meV": 0.41}, {"pair": "Mn2–Mn2", "distance_Å": 5.76, "neighbours": 2, "J_meV": 2.04}, {"pair": "Mn2–Mn2", "distance_Å": 7.85, "neighbours": 2, "J_meV": 0.14}, {"pair": "Mn1–Mn1", "distance_Å": 5.71, "neighbours": 2, "J_meV": 0.87}, {"pair": "Mn1–Mn1", "distance_Å": 5.76, "neighbours": 2, "J_meV": 0.4}, {"pair": "Mn1–Mn1", "distance_Å": 7.85, "neighbours": 2, "J_meV": 0.17}]}, "structure": {"cell": {"a": 5.713, "b": 5.761, "c": 7.825, "alpha": 89.38, "beta": 89.6, "gamma": 86.27}, "sites": [["Sr", "1a", 0, 0, 0], ["Sr", "1a", 0.4937, 0.5571, 0.5018], ["La", "1a", 0.007, 0.0736, 0.5006], ["La", "1a", 0.5118, 0.4932, 0.0029], ["Mn", "1a", 0.0031, 0.5335, 0.2507], ["Mn", "1a", 0.5003, 0.0294, 0.752], ["Sn", "1a", 0.5024, 0.0269, 0.2519], ["Sn", "1a", 0.9996, 0.536, 0.7509], ["O", "1a", 0.0853, 0.547, 0.0091], ["O", "1a", 0.1976, 0.8096, 0.7095], ["O", "1a", 0.2226, 0.8342, 0.2926], ["O", "1a", 0.2753, 0.3218, 0.289], ["O", "1a", 0.284, 0.2998, 0.7089], ["O", "1a", 0.4324, 0.0579, 0.9928], ["O", "1a", 0.5854, 0.0141, 0.5105], ["O", "1a", 0.7011, 0.7521, 0.7968], ["O", "1a", 0.7178, 0.7298, 0.2085], ["O", "1a", 0.7686, 0.2383, 0.2153], ["O", "1a", 0.7869, 0.2708, 0.7899], ["O", "1a", 0.9311, 0.5114, 0.4916]], "relaxed_in": "r²SCAN+U (U = 1.7 eV on Mn)", "starting_structure": "a calculated one from the Alexandria database"}, "ground_state": {"method": "r²SCAN+U", "program": "dft", "energy_above_hull_meV_per_atom": 33, "magnetic_order": "ferromagnetic"}, "notes_on_the_results": {"notes": ["They are fitted to E = −Σ J e·e over pairs of unit vectors, so a positive J favours parallel spins. There are 16 couplings, out to 7.8 Å, which take in those of longer bonds. Of the couplings, 2 are too small to tell from none, and taken as none. The fit misses the energies by 0.08 meV per spin, where those energies span 6.1 meV per spin. So large a misfit could hide weak couplings that matter, so the results are rough.", "All of one atom's couplings add up to: Mn2 +8.97, Mn1 +6.66 meV.", "In the model this order is stable against every small turn, so no spiral, canting or other order lies lower.", "The magnons are from linear spin-wave theory without anisotropy. Their stiffness is the geometric mean of three principal values that run from 10 to 31 meV Å².", "The remaining notes are on the crystal's structure and ground state.", "The crystal's relaxation began in space group Pc with 20 atoms in the primitive cell, and didn't keep that symmetry.", "The gap depends on the magnetic order: on the k-points of the final runs in r²SCAN+U, an order with opposed spins at +3.6 meV per Mn has a gap about 0.6 eV wider than the given order's."]}, "run_times": {"this_property": ["r²SCAN+U single point, 23 runs (spin-polarised): from 40 s (40 atoms, 36 k-points) to 4.0 min (80 atoms, 3×3×3 k-mesh) on 16 vCPUs (AMD EPYC), summing to 40 min.", "UppASD, classical Heisenberg Monte Carlo temperature scan with the model's ground state and spin waves (4 spins and 28 couplings per cell, supercells of some thousands of spins): 19 s on 16 vCPUs (AMD EPYC).", "Together these used 11 vCPU-hours."]}}